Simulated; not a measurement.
{"formula": "Ni2Co3S8", "space_group": "P6_3mc", "property": "band gap", "method": {"name": "HSE06, without phonons or spin–orbit coupling", "program": "dft", "known_error": "In our tests HSE06 left no gap in two magnets that are measured to have one of about 1 eV or more."}, "notes": ["The calculation keeps the crystal's symmetry, so it could miss a gap that needs orbitals or charges to order, or atoms to pair."], "caution": "Some of these results are doubtful; see the notes after them.", "structure": {"cell": {"a": 6.59, "c": 10.323}, "sites": [["Ni", "2b", "1/3", "2/3", 0], ["Ni", "2b", "1/3", "2/3", 0.4015], ["Co", "6c", 0.166, 0.834, 0.6874], ["S", "2a", 0, 0, 0.0741], ["S", "2b", "1/3", "2/3", 0.7942], ["S", "6c", 0.1568, 0.8432, 0.3055], ["S", "6c", 0.4867, 0.5133, 0.5586]], "relaxed_in": "r²SCAN", "starting_structure": "a calculated one from the Alexandria database"}, "values": {"band_gap_eV": 0.0, "sizes_of_the_largest_moments_within_atomic_spheres_μB": {"Ni": 1.16, "S": 0.19}}, "ground_state": {"method": "r²SCAN", "program": "dft", "energy_above_hull_meV_per_atom": 98, "band_gap_eV": 0.0, "magnetic_order": "antiferromagnetic", "kind_of_order_is_decided_in_this_method": false}, "notes_on_the_results": {"notes": ["The moments change markedly in HSE06: one on Ni is 1.07 μB, against 0.10 μB in r²SCAN.", "HSE06's run for the gap ends with other moments than the ground state's: the moment on one Ni goes from 0.10 to 1.07 μB.", "The remaining notes are on the crystal's structure and ground state.", "The magnetic order is undecided, since the lowest states are too close to rank with confidence. DFT often gives a metal weak moments that the real one lacks, so this one's may not be real."]}, "run_times": {"this_property": ["HSE06 single point with band energies, 2 runs (26 atoms, 48 k-points, spin-polarised): 2.3 min (bands at 8 k-points) and 3.2 min (bands at 9 k-points) on 32 vCPUs (AMD EPYC).", "PBEsol+U single point, 8 runs (26 atoms, 18 k-points, spin-polarised): 18 to 45 s each on 4 vCPUs (Intel Xeon), summing to 5.1 min.", "PBEsol+U search for the lowest filling of the orbitals (26 atoms, 18 k-points, spin-polarised, light settings): 2.4 min on 4 vCPUs (Intel Xeon).", "Together these used 3.4 vCPU-hours."]}}